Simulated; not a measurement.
{"series": "Loss of L from LaCl3L as a neutral molecule, in the gas", "what_changes": "the ligand L", "about": "These values are gathered from the members' own records, and the series may have further members that aren't given here. A pair of members is compared in the methods that have both. The methods disagree on it if two put it in opposite orders, each by more than any stated margin, and it's otherwise too close to tell if one is within that margin. Signs are counted likewise. A percentage is null where the mean size is within the margin. Agreement between methods doesn't show that they're right.", "quantities": [{"quantity": "the reaction's enthalpy at 298 K, in kJ/mol", "methods_and_checks": ["Single points, in Gaussian bases, on PBE0-D3(BJ) structures, with shared vibrational and spin–orbit terms. CCSD(T) is in a triple-zeta basis, with MP2's correction to quadruple zeta. A member may never have been made. The check that follows covers only the members that are marked as within it. On 25 measured binding enthalpies of neutral ligands (mostly CO on transition metals, and amines and ethers on group 13), ωB97M-V is off by a mean of 13 kJ/mol (12%), and misses the marks that were set beforehand."], "members": [{"member": "LaCl3(C2H4) (L = C2H4, ethylene)", "ωB97M-V": 61.8, "PBE0-D3(BJ)": 60.3, "r²SCAN-D4": 58.5, "ωB97M(2)": 63.5, "CCSD(T)": 63.5}, {"member": "LaCl3(CO) (L = CO, carbonyl)", "ωB97M-V": 42.8, "PBE0-D3(BJ)": 44.5, "r²SCAN-D4": 44.5, "ωB97M(2)": 46.4, "CCSD(T)": 44.7}, {"member": "LaCl3(PH3) (L = PH3, phosphine)", "ωB97M-V": 62.2, "PBE0-D3(BJ)": 66.5, "r²SCAN-D4": 61.9, "ωB97M(2)": 66.2, "CCSD(T)": 65.9}, {"member": "LaCl3(PMe3) (L = PMe3, trimethylphosphine)", "ωB97M-V": 114.1, "PBE0-D3(BJ)": 123.0, "r²SCAN-D4": 115.0, "ωB97M(2)": 118.4, "CCSD(T)": 118.2}, {"member": "LaCl3(AsH3) (L = AsH3, arsine)", "ωB97M-V": 53.7, "PBE0-D3(BJ)": 56.2, "r²SCAN-D4": 50.7, "ωB97M(2)": 58.4, "CCSD(T)": 57.1}, {"member": "LaCl3(NH3) (L = NH3, ammine)", "ωB97M-V": 117.1, "PBE0-D3(BJ)": 115.8, "r²SCAN-D4": 113.0, "ωB97M(2)": 119.4, "CCSD(T)": 119.4}, {"member": "LaCl3(NH2Me) (L = NH2Me, methylamine)", "ωB97M-V": 128.0, "PBE0-D3(BJ)": 126.6, "r²SCAN-D4": 123.7, "ωB97M(2)": 131.3, "CCSD(T)": 132.3}, {"member": "LaCl3(NHMe2) (L = NHMe2, dimethylamine)", "ωB97M-V": 135.4, "PBE0-D3(BJ)": 133.2, "r²SCAN-D4": 129.3, "ωB97M(2)": 139.6, "CCSD(T)": 141.7}, {"member": "LaCl3(NMe3) (L = NMe3, trimethylamine)", "ωB97M-V": 140.7, "PBE0-D3(BJ)": 137.5, "r²SCAN-D4": 132.9, "ωB97M(2)": 145.4, "CCSD(T)": 148.1}, {"member": "LaCl3(py) (L = py, pyridine)", "ωB97M-V": 130.2, "PBE0-D3(BJ)": 128.6, "r²SCAN-D4": 124.3, "ωB97M(2)": 135.4, "CCSD(T)": 136.2}, {"member": "LaCl3(NCMe) (L = NCMe, acetonitrile)", "ωB97M-V": 105.3, "PBE0-D3(BJ)": 103.8, "r²SCAN-D4": 101.5, "ωB97M(2)": 108.4, "CCSD(T)": 108.2}, {"member": "LaCl3(OH2) (L = OH2, aqua)", "ωB97M-V": 95.9, "PBE0-D3(BJ)": 91.6, "r²SCAN-D4": 92.0, "ωB97M(2)": 96.5, "CCSD(T)": 95.8}, {"member": "LaCl3(OMe2) (L = OMe2, dimethyl ether)", "ωB97M-V": 113.8, "PBE0-D3(BJ)": 107.7, "r²SCAN-D4": 105.9, "ωB97M(2)": 117.3, "CCSD(T)": 118.8}, {"member": "LaCl3(thf) (L = thf, tetrahydrofuran)", "ωB97M-V": 127.5, "PBE0-D3(BJ)": 121.5, "r²SCAN-D4": 120.1, "ωB97M(2)": 131.3, "CCSD(T)": 132.5}, {"member": "LaCl3(SMe2) (L = SMe2, dimethyl sulfide)", "ωB97M-V": 100.6, "PBE0-D3(BJ)": 103.4, "r²SCAN-D4": 98.6, "ωB97M(2)": 104.0, "CCSD(T)": 104.1}], "agreement": {"margin": 4.0, "all methods": {"on_each_member's_sign": {"agree": 15, "disagree": 0}, "on_each_pair's_order": {"agree": 93, "disagree": 0, "too_close_to_tell": 12}}, "PBE0-D3(BJ) against ωB97M-V": {"on_each_member's_sign": {"agree": 15, "disagree": 0}, "on_each_pair's_order": {"agree": 94, "disagree": 0, "too_close_to_tell": 11}, "mean_difference": -0.593, "mean_absolute_difference_as_percent_of_the_mean_size": 3.2, "mean_absolute_difference_in_changes_between_members_as_percent_of_their_mean_size": 12.4}, "r²SCAN-D4 against ωB97M-V": {"on_each_member's_sign": {"agree": 15, "disagree": 0}, "on_each_pair's_order": {"agree": 96, "disagree": 0, "too_close_to_tell": 9}, "mean_difference": -3.81, "mean_absolute_difference_as_percent_of_the_mean_size": 4.1, "mean_absolute_difference_in_changes_between_members_as_percent_of_their_mean_size": 9.5}, "ωB97M(2) against ωB97M-V": {"on_each_member's_sign": {"agree": 15, "disagree": 0}, "on_each_pair's_order": {"agree": 98, "disagree": 0, "too_close_to_tell": 7}, "mean_difference": 3.49, "mean_absolute_difference_as_percent_of_the_mean_size": 3.4, "mean_absolute_difference_in_changes_between_members_as_percent_of_their_mean_size": 3.7}, "CCSD(T) against ωB97M-V": {"on_each_member's_sign": {"agree": 15, "disagree": 0}, "on_each_pair's_order": {"agree": 98, "disagree": 0, "too_close_to_tell": 7}, "mean_difference": 3.83, "mean_absolute_difference_as_percent_of_the_mean_size": 3.8, "mean_absolute_difference_in_changes_between_members_as_percent_of_their_mean_size": 6.3}}}, {"quantity": "the length of the bond that breaks, in Å", "methods_and_checks": ["Relaxed in PBE0-D3(BJ), in the DFT code. On 33 measured gas-phase bond lengths, PBE0-D3(BJ) is off by a mean of 0.009 Å (0.5%), and passes the marks that were set beforehand."], "members": [{"member": "LaCl3(CO) (L = CO, carbonyl)", "PBE0-D3(BJ)": 2.813}, {"member": "LaCl3(PH3) (L = PH3, phosphine)", "PBE0-D3(BJ)": 3.083}, {"member": "LaCl3(PMe3) (L = PMe3, trimethylphosphine)", "PBE0-D3(BJ)": 2.98}, {"member": "LaCl3(AsH3) (L = AsH3, arsine)", "PBE0-D3(BJ)": 3.171}, {"member": "LaCl3(NH3) (L = NH3, ammine)", "PBE0-D3(BJ)": 2.603}, {"member": "LaCl3(NH2Me) (L = NH2Me, methylamine)", "PBE0-D3(BJ)": 2.582}, {"member": "LaCl3(NHMe2) (L = NHMe2, dimethylamine)", "PBE0-D3(BJ)": 2.578}, {"member": "LaCl3(NMe3) (L = NMe3, trimethylamine)", "PBE0-D3(BJ)": 2.572}, {"member": "LaCl3(py) (L = py, pyridine)", "PBE0-D3(BJ)": 2.583}, {"member": "LaCl3(NCMe) (L = NCMe, acetonitrile)", "PBE0-D3(BJ)": 2.624}, {"member": "LaCl3(OH2) (L = OH2, aqua)", "PBE0-D3(BJ)": 2.537}, {"member": "LaCl3(OMe2) (L = OMe2, dimethyl ether)", "PBE0-D3(BJ)": 2.475}, {"member": "LaCl3(thf) (L = thf, tetrahydrofuran)", "PBE0-D3(BJ)": 2.452}, {"member": "LaCl3(SMe2) (L = SMe2, dimethyl sulfide)", "PBE0-D3(BJ)": 2.961}]}]}